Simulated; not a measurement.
{"series": "Knocking atoms off chlorinated monoclinic HfO₂(-111), with 2.3 terminal Cl and 6.9 bridging Cl per nm², along the normal", "what_changes": "the kicked atoms", "about": "These values are gathered from the members' own records, and the series may have further members that aren't given here. A pair of members is compared in the methods that have both. The methods disagree on it if two put it in opposite orders, each by more than any stated margin, and it's otherwise too close to tell if one is within that margin. Signs are counted likewise. A percentage is null where the mean size is within the margin. Agreement between methods doesn't show that they're right.", "quantities": [{"quantity": "the least kick that takes it off, in eV", "methods_and_checks": ["Molecular dynamics in r²SCAN in VASP, on few k-points, with each threshold found to within 3%. Where surfaces are compared, each has one site, chosen for its few bonds to the host, and beside a foreign atom if any is. It needn't be the easiest site. A group's atoms all get the same velocity, and the threshold for a recoil of just one of them could be quite different. A sample was searched again in other functionals. Three thresholds in r²SCAN were checked against electron-beam damage. A threshold's largest part is the energy to free an atom, which was checked by 24 elements' cohesive energies, without zero-point or spin–orbit terms. In r²SCAN those are a mean of 0.36 eV (6%) off, and the differences between elements 0.51 eV (25%), of which 94% have the right sign. The three thresholds meet the marks that were set beforehand, and those differences miss theirs, of 20%. Neither check has a surface of this sort, so it's unchecked."], "members": [{"member": "Cl from atom 111, with 2 bonds to Hf", "r²SCAN": 6.22}, {"member": "Cl from atom 114, with 3 bonds to Hf", "note": "Its own record lists doubts.", "r²SCAN": 5.84}, {"member": "Cl from atom 118, with 1 bond to Hf", "note": "Its own record lists doubts.", "r²SCAN": 5.18}, {"member": "HfCl from atom 105, with 8 bonds to Cl, Hf and O", "note": "HfCl₂O leaves. Its own record lists doubts.", "r²SCAN": 21.7}, {"member": "HfCl from atom 87, with 8 bonds to Cl, Hf and O", "note": "HfCl₃O leaves. Its own record lists doubts.", "r²SCAN": 15.6}, {"member": "HfCl from atom 99, with 6 bonds to Cl and O", "note": "HfClO₂ leaves. It probably has to squeeze past another atom. Its own record lists doubts.", "r²SCAN": 22.2}, {"member": "HfCl₂ from atom 99, with 7 bonds to Hf and O", "note": "HfCl₂O leaves. Its own record lists doubts.", "r²SCAN": 16.3}, {"member": "HfCl₃ from atom 105, with 9 bonds to Hf and O", "note": "Its own record lists doubts.", "r²SCAN": 16.8}, {"member": "O from atom 102, with 3 bonds to Hf", "r²SCAN": 10.9}, {"member": "O from atom 84, with 4 bonds to Hf", "note": "It probably has to squeeze past another atom.", "r²SCAN": 13.4}]}, {"quantity": "the frozen removal energy, in eV", "methods_and_checks": ["In VASP, on few k-points. The energy to take the kicked atoms far away with every atom frozen, theirs and the slab's, as single points on the r²SCAN structure. The slab and the free atoms are each neutral, and each the lowest that a few starting spins led to. The other methods start from r²SCAN's electronic states, and only rVV10 has long-range dispersion. Nothing relaxes, so it's more than a desorption energy. It can't be measured."], "members": [{"member": "Cl from atom 111, with 2 bonds to Hf", "r²SCAN": 5.35, "r²SCAN+rVV10": 5.54, "PBEsol": 5.55, "RPBE": 4.69, "HSE06": 5.22}, {"member": "Cl from atom 114, with 3 bonds to Hf", "note": "Its own record lists doubts.", "r²SCAN": 5.04, "r²SCAN+rVV10": 5.24, "PBEsol": 5.19, "RPBE": 4.39, "HSE06": 4.91}, {"member": "Cl from atom 118, with 1 bond to Hf", "note": "Its own record lists doubts.", "r²SCAN": 5.28, "r²SCAN+rVV10": 5.44, "PBEsol": 5.28, "RPBE": 4.73, "HSE06": 5.23}, {"member": "HfCl from atom 105, with 8 bonds to Cl, Hf and O", "note": "Its own record lists doubts.", "r²SCAN": 18.97, "r²SCAN+rVV10": 19.51, "PBEsol": 18.78, "RPBE": 16.14, "HSE06": 19.01}, {"member": "HfCl from atom 87, with 8 bonds to Cl, Hf and O", "note": "Its own record lists doubts.", "r²SCAN": 20.71, "r²SCAN+rVV10": 21.29, "PBEsol": 20.32, "RPBE": 17.59, "HSE06": 20.85}, {"member": "HfCl from atom 99, with 6 bonds to Cl and O", "note": "Its own record lists doubts.", "r²SCAN": 19.43, "r²SCAN+rVV10": 19.95, "PBEsol": 19.04, "RPBE": 16.7, "HSE06": 19.48}, {"member": "HfCl₂ from atom 99, with 7 bonds to Hf and O", "note": "Its own record lists doubts.", "r²SCAN": 18.14, "r²SCAN+rVV10": 18.84, "PBEsol": 17.67, "RPBE": 14.81, "HSE06": 18.24}, {"member": "HfCl₃ from atom 105, with 9 bonds to Hf and O", "note": "Its own record lists doubts.", "r²SCAN": 15.31, "r²SCAN+rVV10": 16.21, "PBEsol": 14.93, "RPBE": 11.65, "HSE06": 15.21}, {"member": "O from atom 102, with 3 bonds to Hf", "r²SCAN": 9.23, "r²SCAN+rVV10": 9.35, "PBEsol": 9.5, "RPBE": 8.32, "HSE06": 8.88}, {"member": "O from atom 84, with 4 bonds to Hf", "r²SCAN": 9.54, "r²SCAN+rVV10": 9.67, "PBEsol": 9.75, "RPBE": 8.61, "HSE06": 9.13}], "agreement": {"margin": 0.1, "all methods": {"on_each_member's_sign": {"agree": 10, "disagree": 0}, "on_each_pair's_order": {"agree": 43, "disagree": 0, "too_close_to_tell": 2}}, "r²SCAN+rVV10 against r²SCAN": {"on_each_member's_sign": {"agree": 10, "disagree": 0}, "on_each_pair's_order": {"agree": 44, "disagree": 0, "too_close_to_tell": 1}, "mean_difference": 0.404, "mean_absolute_difference_as_percent_of_the_mean_size": 3.2, "mean_absolute_difference_in_changes_between_members_as_percent_of_their_mean_size": 4.3}, "PBEsol against r²SCAN": {"on_each_member's_sign": {"agree": 10, "disagree": 0}, "on_each_pair's_order": {"agree": 43, "disagree": 0, "too_close_to_tell": 2}, "mean_difference": -0.099, "mean_absolute_difference_as_percent_of_the_mean_size": 2.1, "mean_absolute_difference_in_changes_between_members_as_percent_of_their_mean_size": 4.6}, "RPBE against r²SCAN": {"on_each_member's_sign": {"agree": 10, "disagree": 0}, "on_each_pair's_order": {"agree": 44, "disagree": 0, "too_close_to_tell": 1}, "mean_difference": -1.94, "mean_absolute_difference_as_percent_of_the_mean_size": 15.3, "mean_absolute_difference_in_changes_between_members_as_percent_of_their_mean_size": 19.6}, "HSE06 against r²SCAN": {"on_each_member's_sign": {"agree": 10, "disagree": 0}, "on_each_pair's_order": {"agree": 44, "disagree": 0, "too_close_to_tell": 1}, "mean_difference": -0.084, "mean_absolute_difference_as_percent_of_the_mean_size": 1.2, "mean_absolute_difference_in_changes_between_members_as_percent_of_their_mean_size": 2.8}}}]}